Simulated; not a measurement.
{"formula": "SrPtIrO6", "space_group": "P312", "property": "orbital make-up of the electronic states", "method": {"name": "r²SCAN, with Löwdin's projections of the states", "program": "our DFT code", "known_error": "In our tests on 61 crystals, our DFT code and VASP agreed within 0.05 eV on a centre and 1 point on a share nine times in ten, but another choice of orbitals often changes a share by 10 to 60% of itself, and typically moves a centre by 0.1 eV, or by 0.3 for an early metal's d and 0.7 for a metal's p."}, "notes": ["Our DFT code projects the states on free atoms' orbitals, made orthogonal by Löwdin's method, and our own script averages over energy, so counts and shares are approximate.", "A shell's centre is the mean energy of the middle 80% of its filled states, over all its element's atoms, and its marks are the means around their 10% and 90% points. Its count includes its share of the bonds, so a formally empty shell has one too.", "What a shell has below the lowest energy that is counted, as in the 2s bands of N, O and F, is left out, so its count can be short.", "Energies are from the valence-band top, and states are counted down to −12 eV. A shell may have gaps between its marks, so its centre is a mean and needn't be a level. Weight in a distant band can pull a mark far out, and the centre too.", "The shares of the highest filled and the lowest empty state are means over any states that are degenerate with them. Those within 0.3 eV can differ, since a flatter band nearby can outweigh that state.", "The rest of the states lies in shells that aren't named, such as most elements' outer s, or in no orbital, as between the atoms. Most metals' empty p shells aren't projected on, so their neighbours' counts and shares take in part of that weight.", "The empty d shell of Sr is projected on for the shares, and not for the counts.", "The d shell of Sr is wide enough to take in part of the neighbours' states, so its weight in the filled states can be too high.", "These states are calculated without spin–orbit coupling, which would split Ir 5d and Pt 5d.", "The remaining notes are on the crystal's structure and ground state.", "The magnetic orders were compared without spin–orbit coupling, which is strong on Ir, and can change which is lowest.", "r²SCAN can choose the wrong magnetic order, or give one to a crystal that really has none."], "caution": "The crystal's structure or ground state is in some doubt; see the notes after the results.", "values": {"filled_shells": {"Pt 5d": {"electrons_per_atom": 7.5, "centre_eV": -4.04, "lower_mark_eV": -7.1, "upper_mark_eV": -0.5}, "Ir 5d": {"electrons_per_atom": 6.2, "centre_eV": -4.78, "lower_mark_eV": -7.2, "upper_mark_eV": -0.6}, "O 2p": {"electrons_per_atom": 4.9, "centre_eV": -3.66, "lower_mark_eV": -6.8, "upper_mark_eV": -0.9}}, "shares_within_0.3_eV_of_the_valence_band_top_percent": {"O 2p": 57, "Pt 5d": 20, "Ir 5d": 19, "Sr 4d": 1, "the rest": 3}, "shares_within_0.3_eV_of_the_conduction_band_bottom_percent": {"O 2p": 44, "Ir 5d": 44, "Pt 5d": 7, "Sr 4d": 2, "the rest": 3}, "shares_of_the_highest_filled_state_percent": {"O 2p": 59, "Ir 5d": 21, "Pt 5d": 17, "Sr 4d": 1, "the rest": 2}, "shares_of_the_lowest_empty_state_percent": {"Ir 5d": 43, "O 2p": 39, "Pt 5d": 8, "Sr 4d": 4, "the rest": 6}}, "structure": {"cell": {"a": 5.242, "c": 5.329}, "sites": [["Sr", "1a", 0, 0, 0], ["Pt", "1d", "1/3", "2/3", 0.5], ["Ir", "1f", "2/3", "1/3", 0.5], ["O", "6l", 0.3734, 0.0083, 0.6988]], "relaxed_in": "r²SCAN", "starting_structure": "a calculated one from the Alexandria database"}, "ground_state": {"method": "r²SCAN", "program": "our DFT code", "energy_above_hull_meV_per_atom": 0, "magnetic_order": "antiferromagnetic"}, "notes_on_the_results": {"notes": ["The remaining notes are on the crystal's structure and ground state.", "Without a U, the gap in r²SCAN of a compound with moments on an open d shell can be several times too narrow."]}, "run_times": {"this_property": ["Our DFT code, r²SCAN single point with density of states, 2 runs (18 atoms, 147 k-points, 864-point k-mesh for the density of states, spin-polarised): 57 to 85 s each on 16 vCPUs (AMD EPYC).", "Of these, the runs added for the analysis of the shells (methods run: r²SCAN) used 15 vCPU-minutes.", "Of these, the runs added for the analysis of the band edges (methods run: r²SCAN) used 23 vCPU-minutes.", "A calculation may also rest on runs that weren't added for it."]}}